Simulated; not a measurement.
{"defect": "Si in place of Hf", "place": "1.5 Å into the amorphous HfO₂ from interface 1, amorphous In₃GaZn₂O₈ under amorphous HfO₂", "stack": "amorphous HfO₂ on amorphous In₃GaZn₂O₈", "series": ["Si on the Hf site of amorphous HfO₂ in a stack of amorphous HfO₂ on amorphous In₃GaZn₂O₈, by its depth at interface 1, amorphous In₃GaZn₂O₈ under amorphous HfO₂"], "model": "The clean cell has 260 atoms and is 11.0 × 11.0 Å in the plane. It repeats 14 Å of amorphous In₃GaZn₂O₈ and 12 Å of amorphous HfO₂, with no vacuum. The periodic stack has 14 Å of amorphous In₃GaZn₂O₈ and 12 Å of amorphous HfO₂, with two abrupt interfaces and no hydrogen. Both glasses were melted and quenched together, with walls to keep their cations from mixing, on the learned potential NEP89, and then annealed on the learned potential PET-MAD, while a restraint kept the layers from polarising along the normal. This one was chosen from 8 that r²SCAN relaxed, by their energies, gaps, built-in fields and odd coordinations. It was quenched as InGaZnO₄, and In then replaced half of the Ga, evenly in depth and on the sites with more neighbours. r²SCAN aged it by keeping whichever of 812 local disturbances lowered it, and relaxed its atoms and its period at a fixed area. The glass rearranged on that replacement, with atoms moving by up to 2.3 Å, so a site may have other neighbours than in the InGaZnO₄ stack. The disorder of so small a cell leaves a built-in field of about 0.4 V/nm in the amorphous In₃GaZn₂O₈, in r²SCAN. It is one model of many possible local structures.", "method": "Plane-wave PAW DFT in our DFT code, with waves that fade out about a cutoff of 510 eV and end at 561, the one k-point (¼, ¼, ¼) and 0.01 eV of Gaussian smearing. The meta-GGA r²SCAN and the screened hybrid HSE06 each relaxed all the atoms, at a fixed lattice. The learned potential PET-MAD, which knows no charge, relaxed 42 starts near this site and proposed 14 forms. Rough neutral single points, and then the relaxed states' orbitals, suggested which charges could be stable with the Fermi level between about -0.4 and 3.9 eV on HSE06's scale below. No charge past ±4 was tried, nor past ±2 in a cell that differs from the clean one only by an O atom or an added H. r²SCAN relaxed the likeliest forms, and some that were built by rule, with the charge +2, +1, 0 or −1. In each charge that it held, it also relaxed any new form among the lowest two that another learned potential found from those forms and 32 or more distortions. That search had two rounds, whose starts and forms are counted together, repeats included. The second had more and other distortions, and handed up to twice as many forms to r²SCAN. HSE06 relaxed the lowest of them and further starts, with the charge 0 or −1. Each charge's lowest state was then solved again, in every functional, with a free spin and a search for lower electronic states. A charge counts only if it stays at the defect. Its periodic images are removed by this study's own solution of Komsa and Pasquarello's model, with a Gaussian charge and a fitted dipole between layers of calculated permittivity, lined up at the far atoms. As a check, HSE06 relaxed each state again in a cell of twice the area, without that search. A layer's band edges are calculated apart, in the same functional on a k-mesh, and lined up by the potential at its inner atoms. They are the bulk material's, and lack a thin layer's confinement, though a monolayer's are those of the lone sheet. A crystal's have r²SCAN's shift from spin–orbit coupling, which nothing else has, and a glass's lie in the tails of its bands. No energy has vibrations or temperature.", "known_errors": "Against 10 measured levels of dangling bonds at Si and SiC under SiO₂, HSE06 was 0.58 eV off on average (28% of the gap). That failed our check, as it did no better between like cases than predicting no change. On Si its +1/0 levels were on average 0.31 eV too low (28%), and its 0/−1 levels 0.13 eV too high (12%). On SiC those of a C adatom over a second-layer C, which may not be the measured centre, were 2.01 eV too high (62%). Against 46 measured levels of main-group defects in bulk crystals, placed in the middle of such stacks' channels, HSE06 gave a value for 43, and was 0.13 eV off on average (7% of the gap). That missed our marks, but beat predicting no change between like cases. Against 24 measured levels of transition metals placed likewise, HSE06 was 0.18 eV off on average (13% of the gap). That passed our check. Against 9 measured levels in insulators, which are less surely assigned, HSE06 gave a value for 7, and was 0.54 eV off on average (8% of the insulator's calculated gap), mostly too low. That missed our marks, but beat predicting no change between like cases. Against 36 measured valence offsets at insulators, HSE06 was 0.73 eV off on average (36% of their size), mostly too low. That missed our marks, but beat predicting no change between like cases. HSE06's isotropic hyperfine couplings were a median of 22% from 9 measured ones. That missed our marks, but beat predicting no change between like cases. A 4×4 k-mesh moved r²SCAN's formation energies of seven defects by up to 0.03 eV (about 1%) in a stack on Si that is 12 Å wide, and a Si vacancy's by 0.18 eV (about 5%) in one of 11 Å. The search for forms had one round unless the method says two, and it can miss a lower one, above all in a glass. After one round, a harder search put some charge over 0.1 eV lower in r²SCAN in 18 of 70 random defects, by 0.55 eV on average (19% of those formation energies) and up to 1.3. After two, a third round did so in 8 of 50 others, by 0.47 eV on average (23% of those formation energies) and up to 1.0. A state with fewer than two unpaired electrons had our DFT code's light search for lower electronic states, and its standard one lowered none of 180 such states. In 139 defects, VASP's r²SCAN levels on the same structures differed by 0.02 eV on average (0.8% of the first layer's HSE06 gap).", "notes": ["In charge 0 the atoms ended in different forms in HSE06 and r²SCAN, so part of their difference is one of structure.", "None of the other charges that were tried gave HSE06 a deep level in that range. This cell can't show a shallow level.", "The defect may have further levels in its own layer's wider gap, since a charge whose orbital lies in the bands of amorphous In₃GaZn₂O₈ can't be kept on it here."], "conventions": "Edges, levels and orbitals count from each functional's own valence edge of amorphous In₃GaZn₂O₈, where that layer comes nearest to the defect. A formation energy has the Fermi level there, and exchanges atoms with Si and hcp Hf. A solid element has its r²SCAN structure, a dense k-mesh, and no spin unless it's Cr, Mn, Fe, Co or Ni. A hybrid's energy for a metal is a doubtful zero, as the program often warned there of an unstable state, and its search lowered Co and Ni by 0.1 to 0.3 eV an atom. Atoms keep their numbers in the clean stack. The near atoms' places count from the defect's centre, with z across the layers. Each is at its periodic image nearest that, so a bond may cross the cell's edge. An IAO charge is an atom's charge in our DFT code's intrinsic atomic orbitals.", "the_site_in_the_clean_stack_in_HSE06": {"atoms": [{"atom": "Hf143", "bonds_angstrom": ["O 2.029", "O 2.042", "O 2.097", "O 2.102", "O 2.187", "O 2.282"], "iao_charge": 1.6}]}, "band_edges_eV": {"HSE06": {"amorphous In₃GaZn₂O₈": {"valence": 0.0, "conduction": 2.26}, "amorphous HfO₂": {"valence": -0.43, "conduction": 5.12}}, "HISS": {"amorphous In₃GaZn₂O₈": {"valence": 0.0, "conduction": 3.19}, "amorphous HfO₂": {"valence": -0.48, "conduction": 5.88}}, "TASK": {"amorphous In₃GaZn₂O₈": {"valence": 0.0, "conduction": 2.07}, "amorphous HfO₂": {"valence": -0.6, "conduction": 4.71}}, "r²SCAN": {"amorphous In₃GaZn₂O₈": {"valence": 0.0, "conduction": 1.18}, "amorphous HfO₂": {"valence": -0.53, "conduction": 3.92}}}, "lowest held charges as the Fermi level rises through the gap of amorphous In₃GaZn₂O₈": {"HSE06": ["0"], "HISS": ["0"], "TASK": ["0"], "r²SCAN": ["0"]}, "charge_states": [{"charge": "0", "formation_energy_eV": {"HSE06": 3.76, "HISS": 3.99, "r²SCAN": 3.91}, "in_HSE06": {"net_spin_moment_mu_B": 0, "atoms": [{"atom": "Si261", "bonds_angstrom": {"O84": 1.645, "O128": 1.663, "O182": 1.673, "O129": 1.674}, "bond_angles_degrees": [95.1, 103.6, 103.8, 105.2, 106.8, 138.1], "iao_charge": 1.71}, {"atom": "Hf170", "bonds_angstrom": {"O72": 1.994, "O137": 2.053, "O252": 2.059, "O139": 2.117, "O255": 2.143, "O239": 2.4}, "iao_charge": 1.55, "iao_charge_in_the_clean_stack": 1.55}, {"atom": "O229", "bonds_angstrom": {"Hf146": 2.041, "Hf161": 2.103, "Hf173": 2.199}, "bond_angles_degrees": [104.4, 116.8, 138.0], "iao_charge": -0.79, "iao_charge_in_the_clean_stack": -0.8}], "new_bonds_angstrom": {"O84–Si261": 1.64, "O128–Si261": 1.66, "O129–Si261": 1.67, "O182–Si261": 1.67}, "broken_bonds_angstrom": {"Hf170–O229": 2.84}, "largest_move_of_a_host_atom_angstrom": {"within 5 Å": 0.51, "beyond": 0.2}, "included_correction_for_periodic_images_eV": -0.01, "near_atoms_angstrom": {"Si261": [0.0, 0.0, 0.0], "O84": [1.63, 0.22, -0.08], "O128": [-1.08, -1.26, -0.05], "O182": [-0.69, 1.15, -1.0], "O129": [-0.39, 0.48, 1.56], "Hf171": [-1.68, 2.32, 0.95], "Hf179": [-2.2, -1.16, 1.83], "O130": [1.49, -2.58, -0.84], "O195": [-0.46, -1.02, -2.91], "Zn55": [0.45, 2.79, -1.41], "O136": [0.13, 3.16, 0.53], "Zn41": [2.76, 0.3, -1.76], "Hf146": [2.95, 1.31, 1.39], "In15": [-1.57, 0.74, -3.08], "O190": [-3.07, 0.73, 1.62], "O198": [2.45, -0.19, 2.64], "Hf144": [-2.76, -1.89, -1.48], "O229": [2.83, 3.03, 0.31], "Hf173": [1.45, 4.57, 1.06], "Hf161": [3.43, 3.74, -1.58], "O239": [4.34, 2.41, 2.66], "O255": [-4.34, 3.14, 1.9], "O139": [3.12, 4.67, 2.49], "O72": [5.14, 3.81, -0.36], "O137": [4.7, -4.77, 0.59], "Hf170": [4.99, 4.42, 1.53], "O252": [-4.57, -5.47, 2.49]}}, "change of HSE06's formation energy in a cell of twice the area, eV": -0.05, "higher_forms_without_the_electronic_search": {"r²SCAN": [{"eV_higher": 0.04, "net_spin_moment_mu_B": 0, "new_bonds_angstrom": {"O84–Si261": 1.65, "O128–Si261": 1.67, "O129–Si261": 1.68, "O182–Si261": 1.68}, "broken_bonds_angstrom": {"Hf170–O229": 2.87}}, {"eV_higher": 0.09, "net_spin_moment_mu_B": 0, "new_bonds_angstrom": {"O84–Si261": 1.6, "O92–Hf180": 2.32, "O128–Si261": 1.66, "O130–Si261": 1.67, "Hf142–O199": 2.3, "Hf144–O195": 2.66, "O195–Si261": 1.71}, "broken_bonds_angstrom": {"In5–O195": 2.94, "O84–Hf146": 3.25, "Hf159–O199": 3.73, "Hf170–O229": 2.85}}, {"eV_higher": 0.34, "net_spin_moment_mu_B": 0, "new_bonds_angstrom": {"O84–Si261": 1.77, "O128–Si261": 1.71, "O130–Si261": 1.78, "O182–Si261": 1.89, "O195–Si261": 1.81}}, {"eV_higher": 0.44, "net_spin_moment_mu_B": 0, "new_bonds_angstrom": {"Zn57–O113": 2.15, "O84–Si261": 1.68, "O128–Si261": 1.69, "O129–Si261": 1.68, "O130–Si261": 1.69}, "broken_bonds_angstrom": {"O129–Hf171": 3.29}}]}}], "to_add_to_HSE06's_formation_energies_eV": {"with Hf from amorphous HfO₂ that is in equilibrium with the element O": -10.39}, "charges_tried_and_not_held": {"HSE06": {"−1": "an electron lay in the stack's own empty states, wholly or in part"}, "r²SCAN": {"+2": "a hole lay in the stack's own filled states, wholly or in part", "+1": "a hole lay in the stack's own filled states, wholly or in part", "−1": "an electron lay in the stack's own empty states, wholly or in part"}}, "agreement_of_the_functionals": {"formation_energies_of_one_sign": "1 of 1"}, "run_times": ["r²SCAN relaxation in our DFT code (260 atoms): 135 s on 16 vCPUs (AMD EPYC).", "search of the defect's forms with the learned potential PET-MAD, 2 runs (260 atoms): 213 to 321 s each on 16 vCPUs (AMD EPYC).", "r²SCAN single point with a search for lower states in our DFT code (260 atoms): 209 s on 32 vCPUs (AMD EPYC).", "r²SCAN rough single points on the proposed forms in our DFT code, 3 runs (260 atoms): 188 to 259 s each on 16 vCPUs (Intel Xeon 6975P-C).", "r²SCAN relaxation in our DFT code, 11 runs (260 atoms): 15 to 54 s each on one H100.", "relaxations with a learned potential, and not DFT, 2 runs (260 atoms): 10 to 16 s each on one shared H100.", "r²SCAN single point with a search for lower states in our DFT code (260 atoms): 22 s on one H100.", "HSE06 relaxation in our DFT code (260 atoms): 35 s on one H200.", "HSE06 single point with a search for lower states in our DFT code (260 atoms): 1,199 s on 32 vCPUs (AMD EPYC).", "HSE06 relaxation in our DFT code, 5 runs (260 to 520 atoms): 23 to 74 s each on one H100.", "HSE06 single point with a search for lower states in our DFT code (260 atoms): 66 s on one H100.", "HISS single point with a search for lower states in our DFT code (260 atoms): 87 s on one H100.", "HISS single point with a search for lower states in our DFT code (260 atoms): 1,479 s on 32 vCPUs (AMD EPYC).", "TASK single point with a search for lower states in our DFT code (260 atoms): 22 s on one H100.", "TASK single point with a search for lower states in our DFT code (260 atoms): 177 s on 32 vCPUs (AMD EPYC)."]}